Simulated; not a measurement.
{"formula": "BaInAlTe4", "space_group": "P4/nbm", "property": "spin–orbit splittings at the band edges", "method": {"name": "r²SCAN with spin–orbit coupling", "program": "dft", "known_error": "In our tests on 11 semiconductors with no atom heavier than tellurium, r²SCAN's split-off energies were typically 5% under the measured ones (in Carrier and Wei, arXiv:cond-mat/0403409), while its gaps are usually too narrow, and its spin splittings have had only one test against measurement (Sakano et al., arXiv:1205.3005)."}, "notes": ["The bands, and so the gap, were made self-consistent with spin–orbit coupling, with no atom moved.", "The crystal has an inversion, which with time reversal keeps every level twofold, so no band's spins are split.", "The remaining notes are on the crystal's structure and ground state.", "The gap in r²SCAN+rVV10 is typically 20 to 30% too narrow, by our tests.", "With spin–orbit coupling a gap in r²SCAN+rVV10 is usually too narrow, so it needn't be nearer the real one than the gap without."], "structure": {"origin_choice": 2, "cell": {"a": 8.606, "c": 7.01}, "sites": [["Ba", "2a", 0.25, 0.25, 0], ["In", "2d", 0.75, 0.25, 0.5], ["Al", "2c", 0.75, 0.25, 0], ["Te", "8m", 0.0786, 0.9214, 0.2345]], "relaxed_in": "r²SCAN+rVV10", "starting_structure": "a calculated one, made by putting other elements into a structure from the Materials Project or the Crystallography Open Database and relaxing it with the learned potential PET-OMat"}, "values": {"r²SCAN_gap_without_the_coupling_eV": 1.31, "r²SCAN_gap_with_the_coupling_eV": 1.05, "valence_top_at": "Γ", "conduction_bottom_at": "Z", "valence_spin_splitting_meV": 0, "valence_spin_splitting_coefficient_α_eV_Å": 0, "conduction_spin_splitting_meV": 0, "conduction_spin_splitting_coefficient_α_eV_Å": 0}, "ground_state": {"method": "r²SCAN+rVV10", "program": "dft", "energy_above_hull_meV_per_atom": 3, "magnetic_order": "none"}, "notes_on_the_results": {"notes": ["Without the coupling, neither edge is a threefold level that lies clear of the other bands, so no split-off energy is given."]}, "run_times": {"this_property": ["r²SCAN single point, 2 runs (14 atoms): 12 s (16 k-points) and 19 s (72 k-points) on 4 vCPUs (AMD EPYC).", "r²SCAN single point with band energies, 3 runs (14 atoms, 16 k-points): from 13 s (bands at 8 k-points) to 28 s (bands at 27 k-points) on 4 vCPUs (AMD EPYC), summing to 59 s.", "r²SCAN+SOC single point with band energies (14 atoms, 16 k-points, with a search for the band edges over many further k-points): 27 s on 16 vCPUs (AMD EPYC).", "Together these used 13 vCPU-minutes."]}}